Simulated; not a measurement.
{"formula": "Ba2Mg2As2O", "space_group": "C2/m", "property": "dielectric response", "method": {"name": "r²SCAN perturbation theory, at 0 K", "program": "dft", "known_error": "In our tests against measurements, in r²SCAN, electronic permittivities of main-group and closed-shell compounds were typically 4% too high (65 crystals), and static ones from 20 to 40 were 16% off (20, mostly measured at room temperature)."}, "notes": ["The indices and the reflectance, at normal incidence, hold well below the gap and above the vibrations, and the polarisability is by Clausius and Mossotti's relation. A single permittivity is a mean over directions, and the single index and the reflectance follow from the mean electronic permittivity. The principal indices are listed lowest first, and the birefringence is their spread.", "Tensors have x along a and y in the plane of a and b, and a Born tensor is that of the atom at its site's listed position, with a row for each direction of the field.", "The listed frequencies are harmonic, at Γ and transverse, with each degenerate set given once. Stability away from Γ wasn't calculated.", "The remaining notes are on the crystal's structure and ground state.", "The gap in r²SCAN is typically 20 to 30% too narrow, by our tests."], "caution": "Some of these results are doubtful; see the notes after them.", "values": {"static_permittivity": 21.7, "electronic_permittivity": 7.05, "ionic_permittivity": 14.7, "refractive_index": 2.65, "principal_refractive_indices": [2.593, 2.672, 2.697], "birefringence": 0.103, "reflectance_below_the_gap": 0.205, "electronic_polarisability_Å3_per_formula_unit": 27.0, "static_permittivity_tensor": [[14.5, 0, -2.4], [0, 25.5, 0], [-2.4, 0, 25.1]], "electronic_permittivity_tensor": [[6.73, 0, -0.02], [0, 7.14, 0], [-0.02, 0, 7.27]], "born_charges_e": [{"site": "Ba", "mean": 2.7, "tensor": [[2.9, 0, 0.03], [0, 2.49, 0], [-0.03, 0, 2.69]]}, {"site": "Mg", "mean": 1.74, "tensor": [[1.44, 0, -0.11], [0, 2.05, 0], [-0.2, 0, 1.71]]}, {"site": "As", "mean": -2.94, "tensor": [[-2.58, 0, 0.09], [0, -3.17, 0], [0.25, 0, -3.06]]}, {"site": "O", "mean": -2.99, "tensor": [[-3.53, 0, -0.03], [0, -2.75, 0], [-0.04, 0, -2.7]]}], "infrared_active_frequencies_cm-1": [83, 84, 118, 189, 197, 232, 288, 305, 569], "permittivity_that_each_adds": [5.09, 5.36, 2.12, 0.15, 0.0, 0.14, 0.89, 0.66, 0.27], "other_optical_frequencies_cm-1": [55, 83, 99, 128, 133, 162, 246, 292, 360], "highest_polar_longitudinal_frequency_cm-1": 603}, "structure": {"cell": {"a": 12.26, "b": 4.296, "c": 7.592, "beta": 122.08}, "sites": [["Ba", "4i", 0.4502, 0, 0.698], ["Mg", "4i", 0.181, 0, 0.0736], ["As", "4i", 0.189, 0, 0.723], ["O", "2a", 0, 0, 0]], "relaxed_in": "r²SCAN", "starting_structure": "a calculated one from the Open Quantum Materials Database"}, "ground_state": {"method": "r²SCAN", "program": "dft", "energy_above_hull_meV_per_atom": 56, "magnetic_order": "none"}, "notes_on_the_results": {"notes": ["The k-mesh may be coarse for the vibrations. It wasn't refined further, since a small error in their forces would change the static permittivity by under 4%.", "Of the 14.7 that the ions add to the mean permittivity, 5.36 comes from the vibration at 84 cm⁻¹ (kinetic energy 43% Ba and 43% As), 5.09 from that at 83 cm⁻¹ (42% Ba, 34% As and 16% O) and 2.12 from that at 118 cm⁻¹ (53% As and 42% Ba). The polar vibrations' mean frequency, weighted by what each adds and taken over inverse squares, is 94 cm⁻¹.", "The lowest optical vibration's kinetic energy is 100% Ba, and the highest one's 80% O and 20% Mg.", "The structure's symmetry forbids piezoelectricity."]}, "run_times": {"this_property": ["r²SCAN DFPT Γ-point phonons, permittivity and Born charges with their ground state (7 atoms, 108 k-points, further k-points of its own for the field's response): 47 s on 16 vCPUs (Intel Xeon)."]}}